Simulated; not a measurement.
{"formula": "MnInTiSe3", "space_group": "P2_1/m", "property": "band gap", "method": {"name": "HSE06, without phonons or spin–orbit coupling", "program": "dft", "known_error": "In our tests on 44 magnetic insulators of 3d metals, HSE06 missed the measured gap, mostly an edge of absorption, by 0.7 eV on average, and was usually too wide."}, "notes": ["Whether the gap is direct is judged in the zone of the magnetic cell, which is twice as large as the crystal's primitive cell and folds its bands.", "HSE06 can hold up moments and open a false gap in a compound that is really a metal, as many with one d electron or a mixed valence are.", "HSE06 with spin–orbit coupling isn't set up here for magnets.", "Spin–orbit coupling, which is left out, may change this gap.", "The remaining notes are on the crystal's structure and ground state.", "r²SCAN can choose the wrong magnetic order, or give one to a crystal that really has none."], "values": {"band_gap_eV": 1.32, "gap_type": "indirect", "least_direct_gap_eV": 1.38, "band_gap_with_spin_orbit_eV": null}, "structure": {"cell": {"a": 3.824, "b": 10.267, "c": 7.362, "beta": 103.68}, "sites": [["Mn", "2e", 0.4971, 0.25, 0.9081], ["In", "2e", 0.7788, 0.25, 0.4859], ["Ti", "2a", 0, 0, 0], ["Se", "2e", 0.0904, 0.25, 0.1296], ["Se", "4f", 0.3709, 0.0388, 0.7497]], "relaxed_in": "r²SCAN", "starting_structure": "a calculated one from the Alexandria database"}, "ground_state": {"method": "r²SCAN", "program": "dft", "energy_above_hull_meV_per_atom": 86, "band_gap_eV": 0.33, "magnetic_order": "antiferromagnetic"}, "notes_on_the_results": {"notes": ["The remaining notes are on the crystal's structure and ground state.", "The crystal's relaxation began in space group Cmcm with 12 atoms in the primitive cell, and didn't keep that symmetry."]}, "run_times": {"this_property": ["HSE06 single point with band energies (24 atoms, 12 k-points, bands at 7 k-points, spin-polarised): 1.8 min on 32 vCPUs (AMD EPYC)."]}}